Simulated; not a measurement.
{"formula": "Cu2CdSnTe4", "space_group": "I-42m", "property": "point defect", "of": {"defect": "N on Te's site"}, "method": {"name": "HSE06 supercell at one k-point, with the atoms held where r²SCAN+rVV10 left them after a search in PBEsol, and corrected for its size", "program": "VASP 6.6.1, with our DFT code for the band gap and the permittivities, and pydefect 0.10.1 for the correction", "known_error": "Only two deep acceptors' levels were checked, which were 0.06 and 0.13 eV deeper than measured."}, "notes": ["Only the nearest neighbours are listed, so longer bonds may be left out.", "A shallow level's depth isn't the hybrid's own, since the model takes its mass and permittivity from the study in r²SCAN.", "The remaining notes are on the crystal's structure and ground state.", "r²SCAN+rVV10 puts Cu's and Ag's filled d levels too high, so such a compound's gap is typically 0.6 to 1.1 eV too narrow, and can close.", "With spin–orbit coupling a gap in r²SCAN+rVV10 is usually too narrow, so it needn't be nearer the real one than the gap without."], "caution": "Some of these results are doubtful; see the notes after them.", "structure": {"cell": {"a": 6.218, "c": 12.299}, "sites": [["Cu", "4d", 0, 0.5, 0.25], ["Cd", "2a", 0, 0, 0], ["Sn", "2b", 0, 0, 0.5], ["Te", "8i", 0.2479, 0.2479, 0.358]], "relaxed_in": "r²SCAN+rVV10", "starting_structure": "a calculated one from the Materials Project"}, "values": {"host_band_gap_eV": 0.71, "stable_charges": [0, -1], "transition_levels": [{"charges": "0/-1", "above_valence_band_eV": 0.04, "below_conduction_band_eV": 0.67, "kind": "shallow acceptor"}]}, "ground_state": {"method": "r²SCAN+rVV10", "program": "our DFT code", "energy_above_hull_meV_per_atom": 12, "magnetic_order": "none"}, "notes_on_the_results": {"notes": ["Charges from +1 to −1 were calculated, in a supercell of 48 atoms whose images lie 11.6 Å apart. There, at one mean-value k-point, away from Γ, VASP relaxed six defect structures with PBEsol, and then, with r²SCAN+rVV10, the best at each charge that the defect held. A relaxation stops, often at its first step in the second functional, once it is predicted to gain under 4 meV more in the first or 8 meV in the second, and that gain is counted. One that runs out of steps may have up to 50 meV left. The size correction (after Kumagai and Oba) uses a static permittivity of 12.9 to 13.7 by axis, from our DFT code's perturbation theory with r²SCAN. That functional gives this crystal a direct gap of only 0.21 eV, so the permittivity is a rough one, from a coarse k-mesh that avoids the points of high symmetry.", "VASP then ran HSE06 on two of the defect's structures and on the perfect cell, with the atoms held. Those are the states that were stable in r²SCAN or might become so, and the hybrid hasn't tested any other charge. The valence-band top is the perfect cell's highest level, moved by r²SCAN's step from its k-point to the true top, and the gap of 0.7 eV is HSE06's by our DFT code. Spin–orbit coupling is left out, and may narrow that gap by up to a few tenths of an eV.", "As the Fermi level rises through the gap, the defect's charge goes from 0 to −1. (0/−1) is shallow: no deeper state of its hole was found, and a hydrogen-like model with a calculated band mass of 0.45 free-electron masses binds it by roughly 0.036 eV. No positive state was found to be stable in the gap.", "Counting from the valence-band top, the study from r²SCAN+rVV10's energies, in the same gap, has (0/−1) shallow, about 0.036 eV from the valence-band top by a hydrogen-like model.", "At a charge of −1, it has 2 Cu at 1.94 Å, 1 Sn at 2.08 Å and 1 Cd at 2.24 Å, where Te had 2 Cu at 2.57 Å, 1 Sn at 2.79 Å and 1 Cd at 2.82 Å, and lies 0.3 Å off the site, and 2 Cu atoms have moved 0.8 Å towards the defect's site.", "In HSE06 some of the charge is in a band at a charge of 0, so that state is left out.", "At a charge of −1, HSE06 leaves a force of 0.7 eV/Å, net of any in the perfect cell, on an atom, so that state might gain up to some tenths of an eV by relaxing.", "These further numbers aren't settled. A state at a charge of 0 isn't counted, since some of the charge is in a band. If it is counted, then by HSE06's own states, at 0 and −1, (0/−1) lies 0.03 eV above the valence-band top. The energy of so spread a hole depends on the cell. At its one k-point, the perfect crystal's highest filled level lies 0.13 eV below the valence-band top, and the hole gains up to 0.09 eV by exchange with itself."]}, "run_times": {"this_property": ["Our DFT code, r²SCAN single point, 2 runs (8 atoms): 9 s (36 k-points) and 13 s (144 k-points) on 4 vCPUs (AMD EPYC).", "Our DFT code, r²SCAN single point with band energies, 4 runs (8 atoms): from 9 s (5×5×5 k-mesh, bands at 3 k-points) to 23 s (5×5×5 k-mesh, bands at 61 k-points) on 4 vCPUs (AMD EPYC), summing to 54 s.", "Our DFT code, HSE06 single point with band energies, 2 runs (8 atoms, 75 k-points): 79 s (bands at 2 k-points) and 1.8 min (bands at 3 k-points) on 16 vCPUs (AMD EPYC).", "Our DFT code, HSE06 single point (8 atoms, 75 k-points): 40 s on 16 vCPUs (AMD EPYC).", "Our DFT code, r²SCAN DFPT permittivity and Born charges with their ground state (8 atoms, 32 k-points): 8.8 min on 4 vCPUs (AMD EPYC).", "Our DFT code, r²SCAN DFPT Γ-point phonons with their ground state (8 atoms, 32 k-points): 29 min on 4 vCPUs (AMD EPYC).", "pydefect, finite-size charge corrections, 6 runs: 2 to 3 s each on 4 vCPUs (AMD EPYC), summing to 13 s.", "Its runs, timed or not, include those on the perfect crystal, and the semilocal search for the defect's structures."]}}